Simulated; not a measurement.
{"formula": "SrHgCd", "space_group": "P-6m2", "property": "optical response and colour of a metal", "method": {"name": "r²SCAN", "program": "dft", "known_error": "In our tests on 21 metals, its reflectance near 633 nm missed the measured one by 4 percentage points in the median, but by 19 to 28 in copper, TiN and AuAl₂, and in an earlier test by 38 in VN."}, "notes": ["The spectrum is that of independent particles, without local fields or spin–orbit coupling. The free electrons' damping isn't calculated, but taken as 0.1 eV. The transitions between bands are smeared by 0.1 eV, and their lifetimes, which would smooth peaks and dips, are left out.", "A reflectance is a flat surface's at normal incidence, and the colour is that of its mirror reflection in daylight. They and ε are means over polarisations. The film is free-standing and has that mean ε, and the sunlight is AM1.5G. The sphere is far smaller than the wavelength, and a value for a range is a mean over photon energy. The dip is the lowest clear local minimum from 390 to 750 nm, and its place is only rough.", "The lowest plasmon is taken as the first energy at which ε₁ rises through zero with an ε₂ under 2, or under 5 if that zero is sharp. The strongest peak of energy loss can lie far higher."], "caution": "The crystal's structure or ground state is in some doubt; see the notes after the results.", "values": {"unscreened_plasma_energy_of_free_electrons_eV": 4.84, "polarisation_of_plasmon_and_onset": "along c", "lowest_plasmon_eV": 2.06, "interband_onset_eV": null, "width_of_clear_window_above_plasmon_eV": 0.0, "reflectance_percent": {"450 nm": 57, "550 nm": 60, "633 nm": 65, "650 nm": 67}, "permittivity_at_633_nm": {"ε1": -12, "ε2": 11}, "dip_in_reflectance": {"wavelength_nm": 410, "reflectance_percent": 23}, "interband_ε2": {"0.5 eV": 66, "0.75 eV": 23, "1 eV": 26, "1.25 eV": 26, "1.5 eV": 20, "2 eV": 9.5, "3 eV": 4.3, "5 eV": 3.7}, "plasmonic_quality_−ε1/ε2_at_633_nm": 1.1, "colour_CIELAB": {"L*": 82, "a*": -1, "b*": 5, "C*": 5}, "sunlight_absorbed_by_an_opaque_piece_percent": 33, "daylight_through_a_10_nm_film_percent": 46, "width_of_hyperbolic_range_eV": 0.0, "absorption_of_a_small_sphere_in_water_um2_per_um3": {"400 to 700 nm": 36, "700 to 1350 nm": 6.7}, "mean_interband_ε2_from_800_to_2500_nm": 28}, "structure": {"cell": {"a": 5.01, "c": 4.002}, "sites": [["Sr", "1a", 0, 0, 0], ["Hg", "1d", "1/3", "2/3", 0.5], ["Cd", "1f", "2/3", "1/3", 0.5]], "relaxed_in": "r²SCAN", "starting_structure": "a calculated one from the Alexandria database"}, "ground_state": {"method": "r²SCAN", "program": "dft", "energy_above_hull_meV_per_atom": 8, "magnetic_order": "none"}, "notes_on_the_results": {"notes": ["The free electrons' plasma energy is 4.84 eV (4.9 across c and 4.8 along c). The plasmon is given for light polarised along c, since no other principal axis has a lower one. With the transitions between bands, the lowest plasmon lies at 2.06 eV, where that polarisation's ε₁ rises through zero and ε₂, with the free electrons' part, is 2.7. With such a loss a zero counts only if its width is under a fifth of its energy, and this one's width is 0.34 eV. By axis, the lowest plasmons are: 3.00 eV across c and 2.06 eV along c.", "Up to 8 eV, the mean ε₂ of the transitions between bands has local peaks of 70 at 0.4 eV, 8.0 at 3.4 eV and 2.2 at 7.5 eV. For light polarised along c, the ε₂ of the transitions between bands is already over 1 at 0.3 eV, the lowest energy that is looked at, so no onset is given. It is over 1 at the plasmon, so no clear window, in which it would stay under 1, opens there.", "At 633 nm, by axis, ε is −17 + 15i across c and −1.8 + 2.4i along c. Depending on the polarisation, it reflects 75% across c and 45% along c, a contrast of 31 points by the unrounded values.", "Between 0.5 and 5 eV, a small sphere of it in water absorbs with its most prominent peak at 2.84 eV, where its cross-section for each volume is 105 μm² per μm³ and ε is −3.2 + 2.0i for the polarisation that absorbs most. The sphere's plasmon needs ε₁ near −3.5 and a small ε₂.", "From 4.11 eV to 5.89 eV, ε₁ is negative for one polarisation and positive for another, and that is the widest of several such stretches. But to count as hyperbolic it has to be larger in size than ε₂ in both, and no such range is 0.05 eV wide. Within that stretch it comes nearest at 4.64 eV, where ε is −3.1 + 4.4i across c and 0.73 + 3.6i along c.", "The remaining notes are on the crystal's structure and ground state.", "The crystal lies 8 meV per atom above another structure of this formula, one built by analogy with a form of SrAuCd, in space group Pnma."]}, "run_times": {"this_property": ["r²SCAN single point with independent-particle optics (3 atoms, 891 k-points, 57 bands, k·p interpolation between the k-points): 45 s on 4 vCPUs (Intel Xeon)."]}}